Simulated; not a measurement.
{"formula": "Gd2Sn2O7", "space_group": "Fd-3m", "property": "electric field gradients and quadrupole couplings", "method": {"name": "r²SCAN", "program": "dft", "known_error": "In our tests on 74 crystals, none a known magnet or with a U, 83 quadrupole couplings lay typically 10% from the measured ones, but small ones can be far off, and in four salts with nearly degenerate d orbitals Fe's Mössbauer splittings were mostly 1.6 to 3 times too large."}, "notes": ["The gradients are for atoms at rest. Vzz is the tensor's principal value of largest size. A coupling is the size of eQVzz/h, for the isotope's tabulated quadrupole moment Q (Stone, IAEA, INDC(NDS)-0833, 2021). A site's number counts its element's sites in the structure's order.", "Spin–orbit coupling is left out, which can move the gradients at and beside Gd and Sn. In our tests it moved some heavy elements' by next to nothing, and Bi's in Bi₂Se₃ by over half.", "The gradient at Gd is less sure than the known error says: in our tests on three metals, Gd's was 0.4 to 1.6 times the measured one.", "The gradients are those of the magnetic state, whose order, uneven filling of the orbitals or slight distortion can give a site a gradient or an asymmetry that the structure's symmetry forbids. Where it makes a site's atoms differ, the largest is given. An NQR line leaves out the hyperfine field of that order, which would split it.", "The remaining notes are on the crystal's structure and ground state.", "The gap in r²SCAN is typically 20 to 30% too narrow, by our tests.", "r²SCAN can choose the wrong magnetic order, or give one to a crystal that really has none."], "values": {"sites": {"Gd": {"Vzz_1e21_V_per_m2": -18.4, "asymmetry": 0.0, "isotope": "155Gd", "quadrupole_coupling_size_MHz": 566, "highest_NQR_line_MHz": 283}, "Sn": {"Vzz_1e21_V_per_m2": 8.43, "asymmetry": 0.0}, "O1": {"Vzz_1e21_V_per_m2": 0.005, "asymmetry": 0.0, "Vzz_axis": "along ⟨100⟩", "isotope": "17O", "quadrupole_coupling_size_MHz": 0.0034, "highest_NQR_line_MHz": 0.001}, "O2": {"Vzz_1e21_V_per_m2": -5.33, "asymmetry": 0.44, "Vzz_axis": "along ⟨110⟩", "isotope": "17O", "quadrupole_coupling_size_MHz": 3.3, "highest_NQR_line_MHz": 0.956}}}, "structure": {"origin_choice": 2, "cell": {"a": 10.478}, "sites": [["Gd", "16c", 0, 0, 0], ["Sn", "16d", 0.5, 0.5, 0.5], ["O", "8a", 0.125, 0.125, 0.125], ["O", "48f", 0.4144, 0.125, 0.125]], "relaxed_in": "r²SCAN", "starting_structure": "a calculated one from the Materials Project"}, "ground_state": {"method": "r²SCAN", "program": "dft", "energy_above_hull_meV_per_atom": 0, "magnetic_order": "antiferromagnetic"}, "notes_on_the_results": {"notes": ["By Löwdin's projections, O1's p orbital along the axis of Vzz holds 1.66 electrons, and the two across it 1.66 each on average; O2's p orbital along the axis of Vzz holds 1.78 electrons, and the two across it 1.64 each on average. These counts move charge from anions to cations, so they compare only between sites with like neighbours, and to about 0.03 electron. So small an imbalance says little about the gradient.", "The structure's symmetry would allow no gradient at O1, but the magnetic order, or a distortion too slight to be shown, breaks that symmetry."]}, "run_times": {"this_property": ["r²SCAN single point with electric field gradients (22 atoms, 5×5×5 k-mesh, spin-polarised): 33 s on 16 vCPUs (AMD EPYC).", "r²SCAN single point (22 atoms, 5×5×5 k-mesh, spin-polarised): 21 s on 16 vCPUs (AMD EPYC).", "Together these used 14 vCPU-minutes."]}}